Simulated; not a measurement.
{"formula": "Rh4Ir2Pt3", "space_group": "C2/m", "property": "orbital make-up of the electronic states", "method": {"name": "r²SCAN, with Löwdin's projections of the states", "program": "our DFT code", "known_error": "In our tests on 61 crystals, our DFT code and VASP agreed within 0.05 eV on a centre and 1 point on a share nine times in ten, but another choice of orbitals often changes a share by 10 to 60% of itself, and typically moves a centre by 0.1 eV, or by 0.3 for an early metal's d and 0.7 for a metal's p."}, "notes": ["Our DFT code projects the states on free atoms' orbitals, made orthogonal by Löwdin's method, and our own script averages over energy, so counts and shares are approximate.", "A shell's centre is the mean energy of the middle 80% of its filled states, over all its element's atoms, and its marks are the means around their 10% and 90% points. Its count includes its share of the bonds, so a formally empty shell has one too.", "Energies are from the Fermi level, and states are counted down to −12 eV. A shell may have gaps between its marks, so its centre is a mean and needn't be a level. Weight in a distant band can pull a mark far out, and the centre too.", "Densities of states are of both spins, and are converged to about 5%, except beside narrow peaks and in dips. Those at the Fermi level are averaged over about 0.1 eV, so beside a steep edge they take in its tail.", "The rest of the states lies in shells that aren't named, such as most elements' outer s, or in no orbital, as between the atoms. Most metals' empty p shells aren't projected on, so their neighbours' counts and shares take in part of that weight.", "These states are calculated without spin–orbit coupling, which would split Ir 5d and Pt 5d."], "values": {"filled_shells": {"Rh 4d": {"electrons_per_atom": 8.2, "centre_eV": -3.05, "lower_mark_eV": -5.9, "upper_mark_eV": -0.7}, "Ir 5d": {"electrons_per_atom": 7.8, "centre_eV": -3.69, "lower_mark_eV": -6.5, "upper_mark_eV": -0.8}, "Pt 5d": {"electrons_per_atom": 8.8, "centre_eV": -4.06, "lower_mark_eV": -6.4, "upper_mark_eV": -1.1}}, "states_at_the_fermi_level_per_eV_per_atom": 1.32, "mean_states_per_eV_per_atom_in_ranges_from_the_fermi_level": {"−1.5 to 0 eV": 1.11, "−0.3 to 0 eV": 1.14, "0 to 0.3 eV": 1.61, "0 to 1.5 eV": 0.92}, "shares_at_the_fermi_level_percent": {"Rh 4d": 49, "Ir 5d": 24, "Pt 5d": 23, "the rest": 4}, "states_at_the_fermi_level_per_eV_per_atom_of_its_element": {"Rh 4d": 1.45, "Ir 5d": 1.43, "Pt 5d": 0.92}}, "structure": {"cell": {"a": 11.588, "b": 3.849, "c": 6.106, "beta": 108.57}, "sites": [["Rh", "4i", 0.2217, 0, 0.3298], ["Rh", "4i", 0.4428, 0, 0.6713], ["Ir", "4i", 0.3304, 0, 0.0014], ["Pt", "2a", 0, 0, 0], ["Pt", "4i", 0.1125, 0, 0.6641]], "relaxed_in": "r²SCAN", "starting_structure": "a calculated one from the Alexandria database"}, "ground_state": {"method": "r²SCAN", "program": "our DFT code", "energy_above_hull_meV_per_atom": 44, "magnetic_order": "none"}, "notes_on_the_results": {"notes": ["Within 1.5 eV of the Fermi level the density of states, per eV and atom and averaged over about 0.1 eV, is highest (1.80) at +0.30 eV. Within 1.5 eV of the Fermi level it is lowest (0.23) at the upper end of that range."]}, "run_times": {"this_property": ["Our DFT code, r²SCAN single point with density of states (9 atoms, 600 k-points, 3,888-point k-mesh for the density of states): 65 s on 16 vCPUs (AMD EPYC)."]}}